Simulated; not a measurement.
{"formula": "BaZnTeO5", "space_group": "C2/c", "property": "orbital make-up of the electronic states", "method": {"name": "r²SCAN, with Löwdin's projections of the states", "program": "our DFT code", "known_error": "In our tests on 61 crystals, our DFT code and VASP agreed within 0.05 eV on a centre and 1 point on a share nine times in ten, but another choice of orbitals often changes a share by 10 to 60% of itself, and typically moves a centre by 0.1 eV, or by 0.3 for an early metal's d and 0.7 for a metal's p."}, "notes": ["Our DFT code projects the states on free atoms' orbitals, made orthogonal by Löwdin's method, and our own script averages over energy, so counts and shares are approximate.", "A shell's centre is the mean energy of the middle 80% of its filled states, over all its element's atoms, and its marks are the means around their 10% and 90% points. Its count includes its share of the bonds, so a formally empty shell has one too.", "What a shell has below the lowest energy that is counted, as in the 2s bands of N, O and F, is left out, so its count can be short.", "In our tests against measurement (in arXiv:1505.05245 and arXiv:2007.11150), r²SCAN put the d states of Zn and Cd 1.6 to 3.2 eV too high.", "Energies are from the valence-band top, and states are counted down to −12 eV, or −17 for Ba 5p, Zn 3d and Te 5s. A shell may have gaps between its marks, so its centre is a mean and needn't be a level. Weight in a distant band can pull a mark far out, and the centre too.", "The shares of the highest filled and the lowest empty state are means over any states that are degenerate with them. Those within 0.3 eV can differ, since a flatter band nearby can outweigh that state.", "The empty d shell of Ba is projected on for the shares, and not for the counts.", "The d shell of Ba is wide enough to take in part of the neighbours' states, so its weight in the filled states can be too high.", "These states are calculated without spin–orbit coupling, which would split Ba 5p and Te 5p.", "The remaining notes are on the crystal's structure and ground state.", "The gap of an oxide of Zn, Cd, In or tetravalent Sn in r²SCAN is often half the real one."], "caution": "Some of these results are doubtful; see the notes after them.", "values": {"filled_shells": {"Ba 5p": {"electrons_per_atom": 5.9, "centre_eV": -9.88, "lower_mark_eV": -10.2, "upper_mark_eV": -7.9}, "Zn 3d": {"electrons_per_atom": 9.9, "centre_eV": -4.36, "lower_mark_eV": -5.4, "upper_mark_eV": -2.3}, "Te 5s": {"electrons_per_atom": 0.7, "centre_eV": -9.67, "lower_mark_eV": -10.8, "upper_mark_eV": -6.0}, "Te 5p": {"electrons_per_atom": 1.2, "centre_eV": -5.42, "lower_mark_eV": -7.9, "upper_mark_eV": -3.0}, "O 2p": {"electrons_per_atom": 5.2, "centre_eV": -2.2, "lower_mark_eV": -6.2, "upper_mark_eV": -0.4}}, "shares_within_0.3_eV_of_the_valence_band_top_percent": {"O 2p": 91, "Zn 3d": 5, "Ba 5d": 1, "the rest": 3}, "shares_within_0.3_eV_of_the_conduction_band_bottom_percent": {"O 2p": 32, "Te 5s": 22, "Ba 5d": 1, "the rest": 45}, "shares_of_the_highest_filled_state_percent": {"O 2p": 92, "Zn 3d": 6, "Ba 5d": 1, "the rest": 2}, "shares_of_the_lowest_empty_state_percent": {"O 2p": 28, "Te 5s": 21, "Ba 5d": 1, "the rest": 49}}, "structure": {"cell": {"a": 6.968, "b": 9.608, "c": 7.46, "beta": 112.56}, "sites": [["Ba", "4e", 0, 0.337, 0.25], ["Zn", "4e", 0, 0.6939, 0.25], ["Te", "4a", 0, 0, 0], ["O", "4e", 0, 0.0599, 0.25], ["O", "8f", 0.0904, 0.1853, 0.587], ["O", "8f", 0.2153, 0.4384, 0.9203]], "relaxed_in": "r²SCAN", "starting_structure": "a calculated one from the Alexandria database"}, "ground_state": {"method": "r²SCAN", "program": "our DFT code", "energy_above_hull_meV_per_atom": 26, "magnetic_order": "none"}, "notes_on_the_results": {"notes": ["The highest energy at which Ba 5p holds most of the states is −9.53 eV, with no empty range between that and the next filled states.", "The rest of the states lies in shells that aren't named, such as most elements' outer s, or in no orbital, as between the atoms. At the conduction-band bottom it is so large that the named shells are a poor description. Most metals' empty p shells aren't projected on, so their neighbours' counts and shares take in part of that weight."]}, "run_times": {"this_property": ["Our DFT code, r²SCAN single point with density of states, 2 runs (16 atoms, 100 k-points, 968-point k-mesh for the density of states): 32 to 59 s each on 16 vCPUs.", "Of these, the runs added for the analysis of the shells (methods run: r²SCAN) used 16 vCPU-minutes.", "Of these, the runs added for the analysis of the band edges (methods run: r²SCAN) used 8.5 vCPU-minutes.", "A calculation may also rest on runs that weren't added for it."]}}